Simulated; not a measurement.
{"formula": "CsAgScCl6", "space_group": "C2", "property": "orbital make-up of the electronic states", "method": {"name": "r²SCAN+rVV10, with Löwdin's projections of the states", "program": "our DFT code", "known_error": "In our tests on 61 crystals, our DFT code and VASP agreed within 0.05 eV on a centre and 1 point on a share nine times in ten, but another choice of orbitals often changes a share by 10 to 60% of itself, and typically moves a centre by 0.1 eV, or by 0.3 for an early metal's d and 0.7 for a metal's p."}, "notes": ["Our DFT code projects the states on free atoms' orbitals, made orthogonal by Löwdin's method, and our own script averages over energy, so counts and shares are approximate.", "A shell's centre is the mean energy of the middle 80% of its filled states, over all its element's atoms, and its marks are the means around their 10% and 90% points. Its count includes its share of the bonds, so a formally empty shell has one too.", "Energies are from the valence-band top, and states are counted down to −12 eV, or −17 for Cs 5p, Sc 3d and Cl 3p. A shell may have gaps between its marks, so its centre is a mean and needn't be a level. Weight in a distant band can pull a mark far out, and the centre too.", "The shares of the highest filled and the lowest empty state are means over any states that are degenerate with them. Those within 0.3 eV can differ, since a flatter band nearby can outweigh that state.", "The rest of the states lies in shells that aren't named, such as most elements' outer s, or in no orbital, as between the atoms. Most metals' empty p shells aren't projected on, so their neighbours' counts and shares take in part of that weight.", "The empty d shell of Cs isn't projected on, so the other atoms' shares take in part of that weight.", "The d shell of Sc is wide enough to take in part of the neighbours' states, so its weight in the filled states can be too high.", "These states are calculated without spin–orbit coupling, which would split Cs 5p.", "The remaining notes are on the crystal's structure and ground state.", "Without a U, the gap in r²SCAN+rVV10 of a compound with moments on an open d shell can be several times too narrow.", "r²SCAN+rVV10 can choose the wrong magnetic order, or give one to a crystal that really has none."], "caution": "The crystal's structure or ground state is in some doubt; see the notes after the results.", "values": {"filled_shells": {"Cs 5p": {"electrons_per_atom": 6.0, "centre_eV": -6.64, "lower_mark_eV": -6.7, "upper_mark_eV": -6.3}, "Ag 4d": {"electrons_per_atom": 9.5, "centre_eV": -3.12, "lower_mark_eV": -4.5, "upper_mark_eV": -1.0}, "Sc 3d": {"electrons_per_atom": 1.5, "centre_eV": null, "lower_mark_eV": null, "upper_mark_eV": -1.6}, "Cl 3p": {"electrons_per_atom": 5.5, "centre_eV": -2.08, "lower_mark_eV": -3.8, "upper_mark_eV": -0.9}}, "shares_within_0.3_eV_of_the_valence_band_top_percent": {"Cl 3p": 71, "Ag 4d": 27, "Sc 3d": 1, "the rest": 2}, "shares_within_0.3_eV_of_the_conduction_band_bottom_percent": {"Cl 3p": 60, "Ag 4d": 36, "Sc 3d": 1, "the rest": 2}, "shares_of_the_highest_filled_state_percent": {"Cl 3p": 72, "Ag 4d": 26, "Sc 3d": 1, "the rest": 2}, "shares_of_the_lowest_empty_state_percent": {"Cl 3p": 59, "Ag 4d": 36, "Sc 3d": 1, "the rest": 3}, "other_spins_edge_below_the_valence_band_top_eV": 0.33, "other_spins_edge_above_the_conduction_band_bottom_eV": 3.12, "top_and_bottom_have_opposite_spins": true}, "structure": {"cell": {"a": 6.886, "b": 10.942, "c": 7.696, "beta": 94}, "sites": [["Cs", "2a", 0, 0, 0], ["Ag", "2b", 0, 0.3072, 0.5], ["Sc", "2b", 0, 0.6522, 0.5], ["Cl", "4c", 0.123, 0.4739, 0.6914], ["Cl", "4c", 0.1631, 0.7856, 0.713], ["Cl", "4c", 0.1953, 0.1501, 0.6656]], "relaxed_in": "r²SCAN+rVV10", "starting_structure": "a calculated one from the Alexandria database"}, "ground_state": {"method": "r²SCAN+rVV10", "program": "our DFT code", "energy_above_hull_meV_per_atom": 76, "magnetic_order": "ferromagnetic", "kind_of_order_is_decided_in_this_method": false}, "notes_on_the_results": {"notes": ["Part of Sc 3d lies far down, among the s bands, which pull its lower mark down to −11.5 eV, and can pull its centre too, which comes out at −3.12 eV, so neither is given as a value.", "The highest energy at which Cs 5p holds most of the states is −6.55 eV, and the next band begins 1.50 eV above that.", "The remaining notes are on the crystal's structure and ground state.", "The magnetic order is undecided, since the lowest states are too close to rank with confidence.", "The gap depends on the order: in r²SCAN+rVV10 and on the same k-points, another state, with opposed spins and no net moment, has a gap that is 0.05 eV wider."]}, "run_times": {"this_property": ["Our DFT code, r²SCAN+rVV10 single point with density of states (9 atoms, 100 k-points, 800-point k-mesh for the density of states, spin-polarised): 2.0 min on 16 vCPUs (Intel Xeon)."]}}